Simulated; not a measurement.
{"fragment": "Al(C2H5)3Cl", "formula": "AlC6H15Cl", "face": "Ni₂Al₃(10-11)", "about": "Part of a network of reactions for the thermal atomic layer deposition of Ni2Al3 on itself. The slab was cut from the crystal at rev-vdW-DF2's lattice (a = 4.023, c = 4.895 Å), and is 8.5 Å thick, with its lowest 56% of atoms held and Al outermost. In rev-vdW-DF2 it had the lowest surface energy of 27 endings of 9 low-index faces that aren't polar, each in its smallest cell, at chemical potentials midway between those of the film's equilibria with its two neighbouring solids. In rev-vdW-DF2's tests of this slab with Cl, CO and an adatom, a finer k-mesh than the energies' moved an energy of adsorption by up to 0.01 eV (0.9%), a wider cell (where the site was the same) by 0.01 eV (0.9%), and more held layers by 0.04 eV (2.9%), where the percentages are of those energies' mean size.", "method": "Plane-wave PAW DFT. rev-vdW-DF2 made the structures and vibrations, from starts that learned potentials proposed, and r²SCAN+rVV10, optB88-vdW and RPBE are single points on those structures. optB88-vdW is close kin to rev-vdW-DF2, so their agreement shows little, and RPBE has no dispersion, so it binds large fragments too weakly. A star marks what is adsorbed. Each fragment is alone in its cell on a clean face, where a film that grows is crowded and rough. Energies are electronic, with no zero-point energy unless they say so. The slab is Al60Ni30, with its lowest 50 atoms held, in a cell of 1.21 nm² by 27.5 Å, with a dipole correction. Its k-mesh is 2×2 shifted for structures and 3×3 for energies, which are extrapolated from a Gaussian smearing of 0.2 eV. Each energy had a search for lower electronic states. rev-vdW-DF2's also tested for a magnet, and the other methods have spin only where it found one. Free molecules and solids were relaxed in rev-vdW-DF2 too, in cells and meshes of their own, and each method has one cutoff for them and the slab. Atoms count as bonded within 1.22 times the sum of their covalent radii plus 0.1 Å, and hollows of different stacking aren't told apart. Wavenumbers are with the slab held still, so by the reduced mass the stretch of a bond to one of its atoms is too low, by up to about half where that atom is much the lighter.", "search": "The learned potential PET-MAD relaxed 112 starts, which were made by docking it at random sites. It then tried 96 changes to the lowest. Another learned potential relaxed 144 more starts. DFT relaxed 5 of the proposed structures.", "known_errors": ["Against 9 binding energies of H, O and small molecules on Ru, Rh and Ir, derived from measurements, the mean absolute error was 0.33 eV (29% of the mean size) in rev-vdW-DF2, 0.49 (43%) in r²SCAN+rVV10, 0.33 (29%) in optB88-vdW and 0.29 (25%) in RPBE. In rev-vdW-DF2, all of them were too strong. RPBE's error is mostly that of NH₃ and two alkanes, which it binds too weakly or not at all. In rev-vdW-DF2, 7 differences between them of over 0.2 eV (0.61 on average) were 25% off, and 100% had the right sign. So rev-vdW-DF2 missed our pass mark (0.2 eV and 25%, with differences under 50% off and 85% right in sign). Trends between faces are barely tested. No measured case had a halogen, a precursor or a large ligand, or was on Mo or a compound.", "In all 26 whole reactions that were checked against tabulated enthalpies (of metal halides, carbonyls and RuO₄), all four methods put the way from the gaseous precursor to the film too far uphill, by a mean 1.6 to 1.9 eV a molecule (47% to 57% of the mean size). Their spread doesn't show this error, and how it's shared among the steps is unknown.", "A random 75 early fragments were searched again, about three times as hard and from another seed. In rev-vdW-DF2 that found a state over 0.1 eV lower (3% of a mean formation energy) in 6 of them, by at most 0.8 eV. The larger ones among them had had about 50 to 65 starts on PET-MAD, where later ones have 112."], "first_starts_that_became_something_else_on_PET-MAD": {"Al(C2H5)2Cl* + C2H5*": 30, "Al(C2H5)3* + Cl*": 13, "Al(C2H5)2* + C2H5* + Cl*": 2}, "formation_energy_eV": {"reaction": "Al(solid) + 6 CH4(g) + HCl(g) → Al(C2H5)3Cl* + 5 H2(g)", "rev-vdW-DF2": 1.1, "r²SCAN+rVV10": 1.34, "optB88-vdW": 0.7, "RPBE": 3.06, "range": "2.36 eV, 152% of their mean size (0.64 eV without RPBE)", "signs": "agree"}, "in_rev-vdW-DF2": {"bonded": "C to 1 Al; Cl to 1 Al", "bonds_to_the_slab_Å": {"C2–Al(s)": [2.09], "Cl23–Al(s)": [2.49]}, "own_bonds_Å": {"Al1–C2": 2.31, "C2–C5": 1.53, "Al1–C9": 1.97, "C9–C12": 1.54, "Al1–C16": 1.97, "C16–C19": 1.53, "Al1–Cl23": 2.31}, "bader_charge_e": -0.93, "bader_charges_e": {"Al1": 2.25, "C2": -0.77, "C5": 0.02, "C9": -0.66, "C12": 0.02, "C16": -0.66, "C19": 0.03, "Cl23": -0.89}, "work_function_eV": {"clean": 3.87, "with_it": 3.65}, "largest_move_of_a_slab_atom_Å": 0.39, "poses_and_their_eV_above_it_on_the_structures_mesh": [["C to 1 Al; Cl to 1 Al", 0.0], ["C to 1 Al; Cl to 1 Al", 0.03], ["C to 1 Al; Cl to 1 Al", 0.08], ["Cl to 1 Al", 0.15]], "structure_Å": "Al1 0.00 0.00 3.91; C2 -1.45 0.80 2.30; H3 -1.39 -0.31 2.35; H4 -0.47 1.32 2.25; C5 -2.50 1.45 3.20; H6 -2.61 2.51 2.94; H7 -2.28 1.41 4.28; H8 -3.48 0.97 3.04; C9 -0.89 -1.53 4.78; H10 -1.71 -1.14 5.41; H11 -0.15 -1.95 5.49; C12 -1.41 -2.64 3.86; H13 -2.20 -2.27 3.18; H14 -1.84 -3.48 4.42; H15 -0.61 -3.05 3.22; C16 0.72 1.58 4.84; H17 0.00 1.89 5.62; H18 1.61 1.23 5.40; C19 1.10 2.78 3.97; H20 1.83 2.51 3.19; H21 0.22 3.20 3.45; H22 1.55 3.60 4.55; Cl23 1.70 -0.82 2.57; Al(s) -1.79 0.80 0.24; Al(s) 1.53 -1.29 0.13"}, "run_times": ["a search for a fragment's poses with the learned potential PET-MAD (113 atoms): 1,493 s on 16 vCPUs (Intel Xeon).", "relaxations with a learned potential, and not DFT (113 atoms): 46 s on one shared H100.", "rev-vdW-DF2 relaxation of a slab, 6 runs (90 to 113 atoms): 31 to 344 s each on 16 vCPUs (AMD EPYC, Intel Xeon).", "rev-vdW-DF2 single point on a slab, with a search for lower electronic states, 3 runs (90 to 113 atoms): 22 to 587 s each on 16 vCPUs (AMD EPYC, Intel Xeon).", "r²SCAN+rVV10 single point on a slab, with a search for lower electronic states, 2 runs (90 to 113 atoms): 149 to 209 s each on 16 vCPUs (AMD EPYC, Intel Xeon).", "optB88-vdW single point on a slab, with a search for lower electronic states, 2 runs (90 to 113 atoms): 123 to 175 s each on 16 vCPUs (Intel Xeon).", "RPBE single point on a slab, with a search for lower electronic states, 2 runs (90 to 113 atoms): 58 to 205 s each on 16 vCPUs (Intel Xeon).", "rev-vdW-DF2 force constants of an adsorbate by finite differences in the DFT code, 4 runs (113 atoms): 508 to 1,834 s each on 16 vCPUs (AMD EPYC, Intel Xeon)."]}